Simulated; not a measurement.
{"formula": "Mg2In3Ga4", "space_group": "C2/c", "property": "electric field gradients and quadrupole couplings", "method": {"name": "r²SCAN", "program": "dft", "known_error": "In our tests on 74 crystals, 83 quadrupole couplings of various elements lay typically 10% from the measured ones, and within 25% four times in five, though small ones can be far off."}, "notes": ["The gradients are for atoms at rest. Vzz is the tensor's principal value of largest size. A coupling is the size of eQVzz/h, for the isotope's tabulated quadrupole moment Q (Stone, IAEA, INDC(NDS)-0833, 2021). A site's number counts its element's sites in the structure's order.", "Spin–orbit coupling is left out, which can move the gradients at and beside In. In our tests it moved some heavy elements' by next to nothing, and Bi's in Bi₂Se₃ by over half.", "At Mg, In1 and In2, a coarser mesh of k-points may change the gradient by up to a quarter, or by 0.04 × 10²¹ V/m² where it is small."], "caution": "The crystal's structure or ground state is in some doubt; see the notes after the results.", "structure": {"cell": {"a": 15.001, "b": 9.481, "c": 5.505, "beta": 99.94}, "sites": [["Mg", "8f", 0.1259, 0.1253, 0.2883], ["In", "4e", 0, 0.88, 0.25], ["In", "8f", 0.1703, 0.4184, 0.5205], ["Ga", "8f", 0.0319, 0.3683, 0.0363], ["Ga", "8f", 0.2068, 0.1659, 0.8261]], "relaxed_in": "r²SCAN", "starting_structure": "a calculated one from the Alexandria database"}, "values": {"sites": {"Mg": {"Vzz_1e21_V_per_m2": 0.57, "asymmetry": 0.54, "isotope": "25Mg", "quadrupole_coupling_size_MHz": 2.73, "highest_NQR_line_MHz": 0.778}, "In1": {"Vzz_1e21_V_per_m2": -5.48, "asymmetry": 0.63, "isotope": "115In", "quadrupole_coupling_size_MHz": 102, "highest_NQR_line_MHz": 16.5}, "In2": {"Vzz_1e21_V_per_m2": 5.05, "asymmetry": 0.54, "isotope": "115In", "quadrupole_coupling_size_MHz": 94.2, "highest_NQR_line_MHz": 15.3}, "Ga1": {"Vzz_1e21_V_per_m2": -3.92, "asymmetry": 0.59, "Vzz_axis": "at 13° to its shortest bond (to Ga)", "isotope": "69Ga", "quadrupole_coupling_size_MHz": 16.2, "highest_NQR_line_MHz": 8.56}, "Ga2": {"Vzz_1e21_V_per_m2": 4.73, "asymmetry": 0.37, "Vzz_axis": "at 89° to its shortest bond (to Ga)", "isotope": "69Ga", "quadrupole_coupling_size_MHz": 19.6, "highest_NQR_line_MHz": 10.0}}}, "ground_state": {"method": "r²SCAN", "program": "dft", "energy_above_hull_meV_per_atom": 115, "magnetic_order": "none"}, "notes_on_the_results": {"notes": ["By Löwdin's projections, Ga1's p orbital along the axis of Vzz holds 0.77 electrons, and the two across it 0.63 each on average; Ga2's p orbital along the axis of Vzz holds 0.62 electrons, and the two across it 0.82 each on average. These counts move charge from anions to cations, so they compare only between sites with like neighbours, and to about 0.03 electron. In our tests an imbalance of under 0.2 electron followed the gradient poorly.", "The remaining notes are on the crystal's structure and ground state.", "The crystal's relaxation moved far from the starting structure."]}, "run_times": {"this_property": ["r²SCAN single point with electric field gradients, 2 runs (18 atoms): 27 s (243 k-points) and 47 s (576 k-points) on 16 vCPUs (Intel Xeon).", "r²SCAN single point (18 atoms, 243 k-points): 41 s on 16 vCPUs (Intel Xeon).", "Together these used 31 vCPU-minutes."]}}